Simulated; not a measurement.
{"material": "amorphous Al₀.₇Mg₀.₃O₁.₃₅ on GaN", "family": "amorphous insulators on GaN and silicon carbide", "design": {"channel": "GaN", "host": "Al", "guest": "Mg", "share": 0.3, "nitrogen": 0}, "what": "one periodic stack of amorphous Al₀.₇Mg₀.₃O₁.₃₅ and GaN(0001), with two interfaces", "formula": "Al40Ga120Mg17H18N120O86", "method": "Quenched from the melt with the learned potential PET-MAD, and partly relaxed in r²SCAN with the channel's inner planes held. The barriers use this stack's line-up, HSE06 edges for the channel, and dielectric-dependent PBE0 edges for the vibrating glass. The channel is two mirrored halves, whose backs are capped with hydrogen and face each other across a gap.", "check_against_measurements": {"summary": "Barriers for holes were compared with 18 photoemission values from three groups, mostly of simple oxides on GaN. A change of insulator within one group's values was 0.63 eV off, against 1.03 eV for predicting no change, but among the metal oxides alone it was hardly better than predicting no change. Barriers for electrons failed the same check (1.6 eV off, no better than no change), and oxynitrides, the interface's own dipole and the other properties are unchecked.", "properties": {"barrier for holes": {"bar": "missed, with an error in a change of 0.63 eV, where 0.5 was allowed and predicting no change gives 1.03", "least_change_taken_as_resolved": "0.65 eV"}}, "failed": {"barrier for electrons": "an error in a change of 1.63 eV, against a bar of 0.50 and 1.60 for predicting no change"}}, "known_limit": "Against 12 measured cases on GaN and SiC, ten of this method's conduction edges were within about 0.8 eV, as often high as low. MgO's was about 3 eV too low, and that of an oxide of Al and Ti 1.5 eV too high. So a change in the barrier for electrons between insulators was no better than predicting none.", "caveats": ["By our own rule, a cell is partly crystallised if its cations' strongest Bragg peak is over half a perfect crystal's. Glassy ones have 0.15 to 0.4 of it, and some lie between.", "The hybrid's gaps of these glasses can miss those of real films by about 2 eV either way. Silica's is 9.9 eV against a measured 8.9 (Afanas'ev and Stesmans, 2000), and MgO's barriers on GaN are 2.3 eV for holes and 0.1 for electrons, against a measured 1.2 and 2.8 (Supardan and colleagues, 2019)."], "against_photoemission": "This very pair wasn't compared. In the check's Al₂O₃ on GaN, the insulator's conduction edge over the channel's valence edge is 0.13 eV above the median of 3 series of measurements (whose values span 0.8 eV), and the barrier for holes is within 0.1 eV of the median of 2 series of measurements (whose values span 0.8 eV). This design may miss by another amount.", "quench_ps": 13.8, "partly_crystallised": false, "strongest_bragg_peak_of_the_cations": 0.197, "barriers_ev": {"electrons": 2.093, "holes": 1.709}, "r2scan_gap_at_one_k_point_ev": 2.29, "largest_force_left_ev_angstrom": 0.074, "structure_from_learned_potential": {"lattice_angstrom": [[9.567, 5.524, 0.0], [-9.567, 5.524, 0.0], [0.0, 0.0, 46.702]], "sites_fractional": [["Ga", 0.9939, 0.505, 0.6034], ["Ga", 0.1575, 0.8298, 0.6007], ["Ga", 0.9958, 0.0004, 0.5969], ["Ga", 0.1689, 0.336, 0.6021], ["Ga", 0.333, 0.6678, 0.6026], ["Ga", 0.3309, 0.1644, 0.599], ["Ga", 0.4989, 0.4997, 0.6012], ["Ga", 0.6652, 0.8331, 0.598], ["Ga", 0.4921, 0.9993, 0.6018], ["Ga", 0.66, 0.3298, 0.6015], ["Ga", 0.8267, 0.6608, 0.5962], ["Ga", 0.8239, 0.1645, 0.6], ["N", 0.1657, 0.667, 0.5881], ["N", 0.3256, 0.9959, 0.5869], ["N", 0.1656, 0.1682, 0.5865], ["N", 0.3328, 0.5023, 0.5878], ["N", 0.4975, 0.8346, 0.588], ["N", 0.4945, 0.3327, 0.5869], ["N", 0.6605, 0.665, 0.5855], ["N", 0.8295, 0.0004, 0.5853], ["N", 0.6578, 0.1628, 0.5865], ["N", 0.8274, 0.4928, 0.5862], ["N", 0.9955, 0.8323, 0.5859], ["N", 0.9979, 0.3354, 0.5902], ["Ga", 0.1667, 0.6664, 0.5458], ["Ga", 0.3326, 0.9992, 0.545], ["Ga", 0.1674, 0.1679, 0.5447], ["Ga", 0.3336, 0.5006, 0.5457], ["Ga", 0.4989, 0.8335, 0.5455], ["Ga", 0.5, 0.3338, 0.5451], ["Ga", 0.6651, 0.666, 0.5441], ["Ga", 0.8325, 0.0003, 0.544], ["Ga", 0.6651, 0.1661, 0.5452], ["Ga", 0.8328, 0.4976, 0.5448], ["Ga", 0.0004, 0.8334, 0.5442], ["Ga", 0.0002, 0.3342, 0.5464], ["N", 0.0, 0.5, 0.5315], ["N", 0.1667, 0.8333, 0.5315], ["N", 0.0, 0.0, 0.5315], ["N", 0.1667, 0.3333, 0.5315], ["N", 0.3333, 0.6667, 0.5315], ["N", 0.3333, 0.1667, 0.5315], ["N", 0.5, 0.5, 0.5315], ["N", 0.6667, 0.8333, 0.5315], ["N", 0.5, 0.0, 0.5315], ["N", 0.6667, 0.3333, 0.5315], ["N", 0.8333, 0.6667, 0.5315], ["N", 0.8333, 0.1667, 0.5315], ["Ga", 0.0, 0.5, 0.4896], ["Ga", 0.1667, 0.8333, 0.4896], ["Ga", 0.0, 0.0, 0.4896], ["Ga", 0.1667, 0.3333, 0.4896], ["Ga", 0.3333, 0.6667, 0.4896], ["Ga", 0.3333, 0.1667, 0.4896], ["Ga", 0.5, 0.5, 0.4896], ["Ga", 0.6667, 0.8333, 0.4896], ["Ga", 0.5, 0.0, 0.4896], ["Ga", 0.6667, 0.3333, 0.4896], ["Ga", 0.8333, 0.6667, 0.4896], ["Ga", 0.8333, 0.1667, 0.4896], ["N", 0.1667, 0.6667, 0.4758], ["N", 0.3333, 1.0, 0.4758], ["N", 0.1667, 0.1667, 0.4758], ["N", 0.3333, 0.5, 0.4758], ["N", 0.5, 0.8333, 0.4758], ["N", 0.5, 0.3333, 0.4758], ["N", 0.6667, 0.6667, 0.4758], ["N", 0.8333, 1.0, 0.4758], ["N", 0.6667, 0.1667, 0.4758], ["N", 0.8333, 0.5, 0.4758], ["N", 0.0, 0.8333, 0.4758], ["N", 1.0, 0.3333, 0.4758], ["Ga", 0.1667, 0.6667, 0.4339], ["Ga", 0.3333, 1.0, 0.4339], ["Ga", 0.1667, 0.1667, 0.4339], ["Ga", 0.3333, 0.5, 0.4339], ["Ga", 0.5, 0.8333, 0.4339], ["Ga", 0.5, 0.3333, 0.4339], ["Ga", 0.6667, 0.6667, 0.4339], ["Ga", 0.8333, 1.0, 0.4339], ["Ga", 0.6667, 0.1667, 0.4339], ["Ga", 0.8333, 0.5, 0.4339], ["Ga", 0.0, 0.8333, 0.4339], ["Ga", 1.0, 0.3333, 0.4339], ["N", 0.0, 0.5, 0.4202], ["N", 0.1667, 0.8333, 0.4202], ["N", 0.0, 0.0, 0.4202], ["N", 0.1667, 0.3333, 0.4202], ["N", 0.3333, 0.6667, 0.4202], ["N", 0.3333, 0.1667, 0.4202], ["N", 0.5, 0.5, 0.4202], ["N", 0.6667, 0.8333, 0.4202], ["N", 0.5, 0.0, 0.4202], ["N", 0.6667, 0.3333, 0.4202], ["N", 0.8333, 0.6667, 0.4202], ["N", 0.8333, 0.1667, 0.4202], ["Ga", 0.0, 0.5, 0.3783], ["Ga", 0.1667, 0.8333, 0.3783], ["Ga", 0.0, 0.0, 0.3783], ["Ga", 0.1667, 0.3333, 0.3783], ["Ga", 0.3333, 0.6667, 0.3783], ["Ga", 0.3333, 0.1667, 0.3783], ["Ga", 0.5, 0.5, 0.3783], ["Ga", 0.6667, 0.8333, 0.3783], ["Ga", 0.5, 0.0, 0.3783], ["Ga", 0.6667, 0.3333, 0.3783], ["Ga", 0.8333, 0.6667, 0.3783], ["Ga", 0.8333, 0.1667, 0.3783], ["N", 0.1667, 0.6667, 0.3646], ["N", 0.3333, 1.0, 0.3646], ["N", 0.1667, 0.1667, 0.3646], ["N", 0.3333, 0.5, 0.3646], ["N", 0.5, 0.8333, 0.3646], ["N", 0.5, 0.3333, 0.3646], ["N", 0.6667, 0.6667, 0.3646], ["N", 0.8333, 1.0, 0.3646], ["N", 0.6667, 0.1667, 0.3646], ["N", 0.8333, 0.5, 0.3646], ["N", 0.0, 0.8333, 0.3646], ["N", 1.0, 0.3333, 0.3646], ["H", 0.3333, 1.0, 0.3428], ["H", 0.1667, 0.1667, 0.3428], ["H", 0.3333, 0.5, 0.3428], ["H", 0.5, 0.8333, 0.3428], ["H", 0.6667, 0.6667, 0.3428], ["H", 0.6667, 0.1667, 0.3428], ["H", 0.8333, 0.5, 0.3428], ["H", 0.0, 0.8333, 0.3428], ["H", 1.0, 0.3333, 0.3428], ["Ga", 0.9999, 0.4958, 0.0011], ["Ga", 0.1725, 0.8344, 0.0025], ["Ga", 0.0058, 0.998, 0.0011], ["Ga", 0.1631, 0.3325, 0.0001], ["Ga", 0.3353, 0.6694, 0.9998], ["Ga", 0.3355, 0.1705, 0.9992], ["Ga", 0.4988, 0.5027, 0.9996], ["Ga", 0.6679, 0.836, 0.0011], ["Ga", 0.503, 0.003, 0.0], ["Ga", 0.6691, 0.334, 0.9988], ["Ga", 0.8381, 0.6708, 0.0014], ["Ga", 0.8318, 0.1619, 0.9989], ["N", 0.1691, 0.665, 0.0147], ["N", 0.3361, 0.0051, 0.0136], ["N", 0.1687, 0.1689, 0.0139], ["N", 0.3311, 0.5004, 0.0128], ["N", 0.5005, 0.8346, 0.0142], ["N", 0.5014, 0.337, 0.013], ["N", 0.6681, 0.667, 0.0133], ["N", 0.839, 0.9995, 0.0138], ["N", 0.6687, 0.1676, 0.0138], ["N", 0.8335, 0.5014, 0.0137], ["N", 0.0049, 0.8333, 0.015], ["N", 0.9966, 0.3284, 0.0137], ["Ga", 0.1672, 0.6661, 0.0561], ["Ga", 0.3343, 0.0015, 0.0556], ["Ga", 0.1674, 0.1671, 0.0555], ["Ga", 0.333, 0.5001, 0.0553], ["Ga", 0.4998, 0.8336, 0.0557], ["Ga", 0.5005, 0.3338, 0.055], ["Ga", 0.6667, 0.6665, 0.0555], ["Ga", 0.8344, 0.0006, 0.0556], ["Ga", 0.6672, 0.167, 0.0553], ["Ga", 0.8329, 0.4997, 0.0555], ["Ga", 0.0006, 0.8334, 0.0564], ["Ga", 0.9992, 0.3321, 0.0556], ["N", 0.0, 0.5, 0.0693], ["N", 0.1667, 0.8333, 0.0693], ["N", 0.0, 0.0, 0.0693], ["N", 0.1667, 0.3333, 0.0693], ["N", 0.3333, 0.6667, 0.0693], ["N", 0.3333, 0.1667, 0.0693], ["N", 0.5, 0.5, 0.0693], ["N", 0.6667, 0.8333, 0.0693], ["N", 0.5, 0.0, 0.0693], ["N", 0.6667, 0.3333, 0.0693], ["N", 0.8333, 0.6667, 0.0693], ["N", 0.8333, 0.1667, 0.0693], ["Ga", 0.0, 0.5, 0.1112], ["Ga", 0.1667, 0.8333, 0.1112], ["Ga", 0.0, 0.0, 0.1112], ["Ga", 0.1667, 0.3333, 0.1112], ["Ga", 0.3333, 0.6667, 0.1112], ["Ga", 0.3333, 0.1667, 0.1112], ["Ga", 0.5, 0.5, 0.1112], ["Ga", 0.6667, 0.8333, 0.1112], ["Ga", 0.5, 0.0, 0.1112], ["Ga", 0.6667, 0.3333, 0.1112], ["Ga", 0.8333, 0.6667, 0.1112], ["Ga", 0.8333, 0.1667, 0.1112], ["N", 0.1667, 0.6667, 0.1249], ["N", 0.3333, 1.0, 0.1249], ["N", 0.1667, 0.1667, 0.1249], ["N", 0.3333, 0.5, 0.1249], ["N", 0.5, 0.8333, 0.1249], ["N", 0.5, 0.3333, 0.1249], ["N", 0.6667, 0.6667, 0.1249], ["N", 0.8333, 1.0, 0.1249], ["N", 0.6667, 0.1667, 0.1249], ["N", 0.8333, 0.5, 0.1249], ["N", 0.0, 0.8333, 0.1249], ["N", 1.0, 0.3333, 0.1249], ["Ga", 0.1667, 0.6667, 0.1668], ["Ga", 0.3333, 1.0, 0.1668], ["Ga", 0.1667, 0.1667, 0.1668], ["Ga", 0.3333, 0.5, 0.1668], ["Ga", 0.5, 0.8333, 0.1668], ["Ga", 0.5, 0.3333, 0.1668], ["Ga", 0.6667, 0.6667, 0.1668], ["Ga", 0.8333, 1.0, 0.1668], ["Ga", 0.6667, 0.1667, 0.1668], ["Ga", 0.8333, 0.5, 0.1668], ["Ga", 0.0, 0.8333, 0.1668], ["Ga", 1.0, 0.3333, 0.1668], ["N", 0.0, 0.5, 0.1805], ["N", 0.1667, 0.8333, 0.1805], ["N", 0.0, 0.0, 0.1805], ["N", 0.1667, 0.3333, 0.1805], ["N", 0.3333, 0.6667, 0.1805], ["N", 0.3333, 0.1667, 0.1805], ["N", 0.5, 0.5, 0.1805], ["N", 0.6667, 0.8333, 0.1805], ["N", 0.5, 0.0, 0.1805], ["N", 0.6667, 0.3333, 0.1805], ["N", 0.8333, 0.6667, 0.1805], ["N", 0.8333, 0.1667, 0.1805], ["Ga", 0.0, 0.5, 0.2224], ["Ga", 0.1667, 0.8333, 0.2224], ["Ga", 0.0, 0.0, 0.2224], ["Ga", 0.1667, 0.3333, 0.2224], ["Ga", 0.3333, 0.6667, 0.2224], ["Ga", 0.3333, 0.1667, 0.2224], ["Ga", 0.5, 0.5, 0.2224], ["Ga", 0.6667, 0.8333, 0.2224], ["Ga", 0.5, 0.0, 0.2224], ["Ga", 0.6667, 0.3333, 0.2224], ["Ga", 0.8333, 0.6667, 0.2224], ["Ga", 0.8333, 0.1667, 0.2224], ["N", 0.1667, 0.6667, 0.2362], ["N", 0.3333, 1.0, 0.2362], ["N", 0.1667, 0.1667, 0.2362], ["N", 0.3333, 0.5, 0.2362], ["N", 0.5, 0.8333, 0.2362], ["N", 0.5, 0.3333, 0.2362], ["N", 0.6667, 0.6667, 0.2362], ["N", 0.8333, 1.0, 0.2362], ["N", 0.6667, 0.1667, 0.2362], ["N", 0.8333, 0.5, 0.2362], ["N", 0.0, 0.8333, 0.2362], ["N", 1.0, 0.3333, 0.2362], ["H", 0.3333, 1.0, 0.258], ["H", 0.1667, 0.1667, 0.258], ["H", 0.3333, 0.5, 0.258], ["H", 0.5, 0.8333, 0.258], ["H", 0.6667, 0.6667, 0.258], ["H", 0.6667, 0.1667, 0.258], ["H", 0.8333, 0.5, 0.258], ["H", 0.0, 0.8333, 0.258], ["H", 1.0, 0.3333, 0.258], ["O", 0.4355, 0.8488, 0.7939], ["Al", 0.8851, 0.1919, 0.7005], ["Al", 0.9623, 0.6962, 0.6584], ["O", 0.8225, 0.2927, 0.6858], ["O", 0.8017, 0.7611, 0.8313], ["Al", 0.8771, 0.9452, 0.8264], ["Al", 0.9877, 0.033, 0.8934], ["Al", 0.1673, 0.164, 0.9468], ["O", 0.8043, 0.2331, 0.8571], ["O", 0.5272, 0.5119, 0.6413], ["O", 0.0547, 0.065, 0.8348], ["O", 0.8595, 0.5151, 0.8249], ["O", 0.5953, 0.4979, 0.8095], ["Mg", 0.6628, 0.1736, 0.663], ["O", 0.5463, 0.4082, 0.9057], ["Al", 0.6303, 0.3316, 0.8878], ["O", 0.3054, 0.5544, 0.7864], ["Al", 0.2063, 0.2091, 0.8248], ["Al", 0.5596, 0.952, 0.8206], ["O", 0.5427, 0.5521, 0.8586], ["O", 0.8096, 0.6523, 0.7761], ["O", 0.5105, 0.2113, 0.6961], ["Al", 0.829, 0.9997, 0.6511], ["O", 0.1784, 0.806, 0.9627], ["Al", 0.5939, 0.5759, 0.893], ["Al", 0.0339, 0.1241, 0.771], ["O", 0.0746, 0.4913, 0.8595], ["O", 0.8432, 0.0208, 0.688], ["O", 0.5513, 0.5384, 0.7343], ["Al", 0.7531, 0.9786, 0.939], ["O", 0.9773, 0.4319, 0.7333], ["O", 0.0559, 0.9974, 0.9622], ["Al", 0.4076, 0.8475, 0.7563], ["O", 0.3298, 0.1975, 0.9594], ["O", 0.0741, 0.1131, 0.736], ["Al", 0.878, 0.2853, 0.7567], ["O", 0.4963, 0.5185, 0.9592], ["O", 0.0415, 0.6644, 0.6909], ["O", 0.03, 0.8408, 0.7343], ["Mg", 0.6985, 0.6979, 0.941], ["O", 0.7487, 0.2799, 0.7789], ["Al", 0.0367, 0.6046, 0.8379], ["Al", 0.4669, 0.044, 0.7088], ["Al", 0.1292, 0.4479, 0.7171], ["Mg", 0.7456, 0.3083, 0.8234], ["O", 0.6725, 0.8339, 0.9622], ["O", 0.5748, 0.991, 0.6911], ["O", 0.2423, 0.7619, 0.7418], ["O", 0.817, 0.6579, 0.6349], ["O", 0.5646, 0.1706, 0.9041], ["O", 0.7038, 0.9277, 0.8195], ["Al", 0.5273, 0.3663, 0.7177], ["O", 0.3449, 0.6669, 0.6426], ["O", 0.6219, 0.2923, 0.6388], ["O", 0.2904, 0.9316, 0.6938], ["O", 0.8674, 0.928, 0.9234], ["O", 0.4866, 0.9906, 0.9607], ["Mg", 0.5989, 0.7168, 0.8346], ["O", 0.3502, 0.6878, 0.9587], ["Al", 0.6974, 0.658, 0.7104], ["O", 0.536, 0.3053, 0.7535], ["Al", 0.1902, 0.2385, 0.711], ["O", 0.3672, 0.2147, 0.8213], ["O", 0.0692, 0.2927, 0.6966], ["Al", 0.5676, 0.1818, 0.771], ["O", 0.6508, 0.3187, 0.9603], ["O", 0.0202, 0.717, 0.918], ["O", 0.2917, 0.3687, 0.8437], ["O", 0.1346, 0.84, 0.6418], ["Al", 0.3134, 0.6813, 0.8093], ["O", 0.2376, 0.4058, 0.7383], ["O", 0.5456, 0.1119, 0.8099], ["O", 0.1619, 0.6836, 0.8131], ["O", 0.4428, 0.9711, 0.6412], ["O", 0.5766, 0.3049, 0.8514], ["Mg", 0.6852, 0.9323, 0.722], ["Al", 0.0145, 0.6542, 0.9517], ["Al", 0.7414, 0.0654, 0.8737], ["Mg", 0.6118, 0.4972, 0.7691], ["O", 0.7712, 0.6688, 0.9021], ["O", 0.2623, 0.4881, 0.9122], ["Al", 0.8992, 0.6362, 0.8896], ["Mg", 0.4869, 0.3143, 0.661], ["O", 0.2128, 0.3296, 0.6407], ["Mg", 0.3667, 0.5065, 0.6661], ["O", 0.3069, 0.1361, 0.6407], ["O", 0.9282, 0.9544, 0.7845], ["O", 0.8792, 0.7057, 0.9607], ["O", 0.3733, 0.3489, 0.6954], ["O", 0.8163, 0.4507, 0.8875], ["Al", 0.9872, 0.8654, 0.9334], ["O", 0.6775, 0.0208, 0.91], ["O", 0.0021, 0.503, 0.9624], ["O", 0.3516, 0.0103, 0.8637], ["O", 0.0887, 0.9567, 0.9025], ["O", 0.0245, 0.7171, 0.863], ["O", 0.4826, 0.0347, 0.7472], ["O", 0.9925, 0.0358, 0.6363], ["Al", 0.4444, 0.1341, 0.8381], ["O", 0.951, 0.3146, 0.91], ["O", 0.576, 0.6748, 0.6851], ["O", 0.1468, 0.3075, 0.9603], ["Al", 0.8964, 0.8157, 0.7594], ["Mg", 0.9674, 0.9452, 0.7067], ["O", 0.5431, 0.6722, 0.914], ["Al", 0.4732, 0.0003, 0.8885], ["O", 0.7839, 0.8171, 0.7316], ["Al", 0.1974, 0.3898, 0.7756], ["O", 0.7996, 0.1275, 0.9605], ["O", 0.1418, 0.0942, 0.686], ["Al", 0.9245, 0.3744, 0.8785], ["O", 0.0075, 0.2755, 0.7764], ["Al", 0.2948, 0.9759, 0.6566], ["Al", 0.145, 0.7965, 0.7183], ["O", 0.6864, 0.8324, 0.6393], ["Al", 0.3431, 0.8419, 0.9461], ["O", 0.2626, 0.5711, 0.6951], ["Al", 0.6869, 0.6772, 0.6552], ["O", 0.5688, 0.9848, 0.8587], ["Mg", 0.2788, 0.52, 0.8649], ["O", 0.8462, 0.7527, 0.6808], ["O", 0.6999, 0.4935, 0.7026], ["O", 0.8095, 0.1349, 0.735], ["Al", 0.4005, 0.5867, 0.9365], ["O", 0.3407, 0.8664, 0.9094], ["Mg", 0.6553, 0.162, 0.9405], ["Mg", 0.1691, 0.6203, 0.6649], ["O", 0.4082, 0.6904, 0.8401], ["Mg", 0.4165, 0.6014, 0.7275], ["Mg", 0.5047, 0.8362, 0.6626], ["Al", 0.4718, 0.3984, 0.8369], ["O", 0.7749, 0.1121, 0.6376], ["Mg", 0.8645, 0.4673, 0.703], ["Al", 0.7835, 0.6147, 0.8133], ["O", 0.1069, 0.1895, 0.913], ["O", 0.1978, 0.2391, 0.7879], ["Mg", 0.1823, 0.867, 0.8845], ["O", 0.8584, 0.0053, 0.8681], ["Mg", 0.505, 0.3459, 0.9446], ["Al", 0.1581, 0.1571, 0.652], ["O", 0.0014, 0.5604, 0.641], ["O", 0.5092, 0.7947, 0.7384], ["Al", 0.1045, 0.3452, 0.9245]]}, "structure_after_r2scan": {"lattice_angstrom": [[9.567, 5.524, 0.0], [-9.567, 5.524, 0.0], [0.0, 0.0, 46.702]], "sites_fractional": [["Ga", 0.9967, 0.508, 0.6039], ["Ga", 0.1604, 0.8325, 0.6012], ["Ga", 0.9984, 0.0028, 0.5976], ["Ga", 0.1717, 0.3382, 0.6027], ["Ga", 0.3362, 0.6702, 0.6031], ["Ga", 0.3329, 0.1666, 0.5995], ["Ga", 0.5011, 0.5023, 0.6023], ["Ga", 0.6684, 0.8358, 0.5986], ["Ga", 0.4947, 0.0011, 0.6023], ["Ga", 0.6625, 0.3316, 0.6018], ["Ga", 0.8291, 0.6631, 0.597], ["Ga", 0.8267, 0.1667, 0.6005], ["N", 0.1687, 0.6699, 0.5883], ["N", 0.3283, 0.9983, 0.5872], ["N", 0.1678, 0.17, 0.5866], ["N", 0.3354, 0.5044, 0.5881], ["N", 0.5006, 0.837, 0.5881], ["N", 0.4967, 0.3352, 0.5874], ["N", 0.6629, 0.6671, 0.586], ["N", 0.8324, 0.0028, 0.5855], ["N", 0.6603, 0.1647, 0.5868], ["N", 0.8298, 0.4955, 0.5865], ["N", 0.9979, 0.8345, 0.5862], ["N", 0.0004, 0.3379, 0.5903], ["Ga", 0.1672, 0.6668, 0.5461], ["Ga", 0.3329, 0.9995, 0.5453], ["Ga", 0.1676, 0.1682, 0.545], ["Ga", 0.334, 0.5009, 0.5461], ["Ga", 0.4993, 0.8339, 0.5458], ["Ga", 0.5001, 0.3342, 0.5455], ["Ga", 0.6652, 0.6661, 0.5446], ["Ga", 0.8329, 0.0005, 0.5443], ["Ga", 0.6653, 0.1662, 0.5454], ["Ga", 0.833, 0.4979, 0.5451], ["Ga", 0.0006, 0.8337, 0.5446], ["Ga", 0.0006, 0.3347, 0.5467], ["N", 0.0, 0.5, 0.5315], ["N", 0.1667, 0.8333, 0.5315], ["N", 0.0, 0.0, 0.5315], ["N", 0.1667, 0.3333, 0.5315], ["N", 0.3333, 0.6667, 0.5315], ["N", 0.3333, 0.1667, 0.5315], ["N", 0.5, 0.5, 0.5315], ["N", 0.6667, 0.8333, 0.5315], ["N", 0.5, 0.0, 0.5315], ["N", 0.6667, 0.3333, 0.5315], ["N", 0.8333, 0.6667, 0.5315], ["N", 0.8333, 0.1667, 0.5315], ["Ga", 0.0, 0.5, 0.4896], ["Ga", 0.1667, 0.8333, 0.4896], ["Ga", 0.0, 0.0, 0.4896], ["Ga", 0.1667, 0.3333, 0.4896], ["Ga", 0.3333, 0.6667, 0.4896], ["Ga", 0.3333, 0.1667, 0.4896], ["Ga", 0.5, 0.5, 0.4896], ["Ga", 0.6667, 0.8333, 0.4896], ["Ga", 0.5, 0.0, 0.4896], ["Ga", 0.6667, 0.3333, 0.4896], ["Ga", 0.8333, 0.6667, 0.4896], ["Ga", 0.8333, 0.1667, 0.4896], ["N", 0.1667, 0.6667, 0.4758], ["N", 0.3333, 1.0, 0.4758], ["N", 0.1667, 0.1667, 0.4758], ["N", 0.3333, 0.5, 0.4758], ["N", 0.5, 0.8333, 0.4758], ["N", 0.5, 0.3333, 0.4758], ["N", 0.6667, 0.6667, 0.4758], ["N", 0.8333, 1.0, 0.4758], ["N", 0.6667, 0.1667, 0.4758], ["N", 0.8333, 0.5, 0.4758], ["N", 0.0, 0.8333, 0.4758], ["N", 1.0, 0.3333, 0.4758], ["Ga", 0.1667, 0.6667, 0.4339], ["Ga", 0.3333, 1.0, 0.4339], ["Ga", 0.1667, 0.1667, 0.4339], ["Ga", 0.3333, 0.5, 0.4339], ["Ga", 0.5, 0.8333, 0.4339], ["Ga", 0.5, 0.3333, 0.4339], ["Ga", 0.6667, 0.6667, 0.4339], ["Ga", 0.8333, 1.0, 0.4339], ["Ga", 0.6667, 0.1667, 0.4339], ["Ga", 0.8333, 0.5, 0.4339], ["Ga", 0.0, 0.8333, 0.4339], ["Ga", 1.0, 0.3333, 0.4339], ["N", 0.0, 0.5, 0.4202], ["N", 0.1667, 0.8333, 0.4202], ["N", 0.0, 0.0, 0.4202], ["N", 0.1667, 0.3333, 0.4202], ["N", 0.3333, 0.6667, 0.4202], ["N", 0.3333, 0.1667, 0.4202], ["N", 0.5, 0.5, 0.4202], ["N", 0.6667, 0.8333, 0.4202], ["N", 0.5, 0.0, 0.4202], ["N", 0.6667, 0.3333, 0.4202], ["N", 0.8333, 0.6667, 0.4202], ["N", 0.8333, 0.1667, 0.4202], ["Ga", 0.0, 0.5, 0.3783], ["Ga", 0.1667, 0.8333, 0.3783], ["Ga", 0.0, 0.0, 0.3783], ["Ga", 0.1667, 0.3333, 0.3783], ["Ga", 0.3333, 0.6667, 0.3783], ["Ga", 0.3333, 0.1667, 0.3783], ["Ga", 0.5, 0.5, 0.3783], ["Ga", 0.6667, 0.8333, 0.3783], ["Ga", 0.5, 0.0, 0.3783], ["Ga", 0.6667, 0.3333, 0.3783], ["Ga", 0.8333, 0.6667, 0.3783], ["Ga", 0.8333, 0.1667, 0.3783], ["N", 0.1667, 0.6667, 0.3646], ["N", 0.3333, 1.0, 0.3646], ["N", 0.1667, 0.1667, 0.3646], ["N", 0.3333, 0.5, 0.3646], ["N", 0.5, 0.8333, 0.3646], ["N", 0.5, 0.3333, 0.3646], ["N", 0.6667, 0.6667, 0.3646], ["N", 0.8333, 1.0, 0.3646], ["N", 0.6667, 0.1667, 0.3646], ["N", 0.8333, 0.5, 0.3646], ["N", 0.0, 0.8333, 0.3646], ["N", 1.0, 0.3333, 0.3646], ["H", 0.3333, 1.0, 0.3428], ["H", 0.1667, 0.1667, 0.3428], ["H", 0.3333, 0.5, 0.3428], ["H", 0.5, 0.8333, 0.3428], ["H", 0.6667, 0.6667, 0.3428], ["H", 0.6667, 0.1667, 0.3428], ["H", 0.8333, 0.5, 0.3428], ["H", 0.0, 0.8333, 0.3428], ["H", 1.0, 0.3333, 0.3428], ["Ga", 0.0008, 0.4956, 0.0005], ["Ga", 0.1744, 0.8337, 0.0027], ["Ga", 0.0051, 0.9932, 0.9985], ["Ga", 0.1615, 0.3275, 0.9986], ["Ga", 0.3356, 0.6677, 0.9997], ["Ga", 0.3351, 0.168, 0.9986], ["Ga", 0.4969, 0.4995, 0.0001], ["Ga", 0.6712, 0.8372, 1.0], ["Ga", 0.5037, 0.0019, 0.0004], ["Ga", 0.6688, 0.3328, 0.9995], ["Ga", 0.8383, 0.6669, 0.0015], ["Ga", 0.832, 0.1606, 0.9983], ["N", 0.1703, 0.6637, 0.0149], ["N", 0.3373, 0.0045, 0.0138], ["N", 0.167, 0.1644, 0.0129], ["N", 0.3287, 0.4969, 0.0124], ["N", 0.5027, 0.8331, 0.0138], ["N", 0.4999, 0.3345, 0.0132], ["N", 0.6679, 0.6659, 0.0129], ["N", 0.8414, 0.9993, 0.0132], ["N", 0.6696, 0.1662, 0.0139], ["N", 0.8342, 0.4987, 0.0141], ["N", 0.0054, 0.8318, 0.0145], ["N", 0.9977, 0.3276, 0.013], ["Ga", 0.1672, 0.6657, 0.056], ["Ga", 0.3344, 0.0016, 0.0556], ["Ga", 0.1666, 0.1662, 0.0548], ["Ga", 0.332, 0.4994, 0.055], ["Ga", 0.5003, 0.8334, 0.0554], ["Ga", 0.5, 0.3332, 0.0551], ["Ga", 0.6668, 0.6667, 0.0553], ["Ga", 0.8351, 0.0006, 0.055], ["Ga", 0.6674, 0.1668, 0.0553], ["Ga", 0.8332, 0.4994, 0.0556], ["Ga", 0.0006, 0.8339, 0.056], ["Ga", 0.9994, 0.332, 0.055], ["N", 0.0, 0.5, 0.0693], ["N", 0.1667, 0.8333, 0.0693], ["N", 0.0, 0.0, 0.0693], ["N", 0.1667, 0.3333, 0.0693], ["N", 0.3333, 0.6667, 0.0693], ["N", 0.3333, 0.1667, 0.0693], ["N", 0.5, 0.5, 0.0693], ["N", 0.6667, 0.8333, 0.0693], ["N", 0.5, 0.0, 0.0693], ["N", 0.6667, 0.3333, 0.0693], ["N", 0.8333, 0.6667, 0.0693], ["N", 0.8333, 0.1667, 0.0693], ["Ga", 0.0, 0.5, 0.1112], ["Ga", 0.1667, 0.8333, 0.1112], ["Ga", 0.0, 0.0, 0.1112], ["Ga", 0.1667, 0.3333, 0.1112], ["Ga", 0.3333, 0.6667, 0.1112], ["Ga", 0.3333, 0.1667, 0.1112], ["Ga", 0.5, 0.5, 0.1112], ["Ga", 0.6667, 0.8333, 0.1112], ["Ga", 0.5, 0.0, 0.1112], ["Ga", 0.6667, 0.3333, 0.1112], ["Ga", 0.8333, 0.6667, 0.1112], ["Ga", 0.8333, 0.1667, 0.1112], ["N", 0.1667, 0.6667, 0.1249], ["N", 0.3333, 1.0, 0.1249], ["N", 0.1667, 0.1667, 0.1249], ["N", 0.3333, 0.5, 0.1249], ["N", 0.5, 0.8333, 0.1249], ["N", 0.5, 0.3333, 0.1249], ["N", 0.6667, 0.6667, 0.1249], ["N", 0.8333, 1.0, 0.1249], ["N", 0.6667, 0.1667, 0.1249], ["N", 0.8333, 0.5, 0.1249], ["N", 0.0, 0.8333, 0.1249], ["N", 1.0, 0.3333, 0.1249], ["Ga", 0.1667, 0.6667, 0.1668], ["Ga", 0.3333, 1.0, 0.1668], ["Ga", 0.1667, 0.1667, 0.1668], ["Ga", 0.3333, 0.5, 0.1668], ["Ga", 0.5, 0.8333, 0.1668], ["Ga", 0.5, 0.3333, 0.1668], ["Ga", 0.6667, 0.6667, 0.1668], ["Ga", 0.8333, 1.0, 0.1668], ["Ga", 0.6667, 0.1667, 0.1668], ["Ga", 0.8333, 0.5, 0.1668], ["Ga", 0.0, 0.8333, 0.1668], ["Ga", 1.0, 0.3333, 0.1668], ["N", 0.0, 0.5, 0.1805], ["N", 0.1667, 0.8333, 0.1805], ["N", 0.0, 0.0, 0.1805], ["N", 0.1667, 0.3333, 0.1805], ["N", 0.3333, 0.6667, 0.1805], ["N", 0.3333, 0.1667, 0.1805], ["N", 0.5, 0.5, 0.1805], ["N", 0.6667, 0.8333, 0.1805], ["N", 0.5, 0.0, 0.1805], ["N", 0.6667, 0.3333, 0.1805], ["N", 0.8333, 0.6667, 0.1805], ["N", 0.8333, 0.1667, 0.1805], ["Ga", 0.0, 0.5, 0.2224], ["Ga", 0.1667, 0.8333, 0.2224], ["Ga", 0.0, 0.0, 0.2224], ["Ga", 0.1667, 0.3333, 0.2224], ["Ga", 0.3333, 0.6667, 0.2224], ["Ga", 0.3333, 0.1667, 0.2224], ["Ga", 0.5, 0.5, 0.2224], ["Ga", 0.6667, 0.8333, 0.2224], ["Ga", 0.5, 0.0, 0.2224], ["Ga", 0.6667, 0.3333, 0.2224], ["Ga", 0.8333, 0.6667, 0.2224], ["Ga", 0.8333, 0.1667, 0.2224], ["N", 0.1667, 0.6667, 0.2362], ["N", 0.3333, 1.0, 0.2362], ["N", 0.1667, 0.1667, 0.2362], ["N", 0.3333, 0.5, 0.2362], ["N", 0.5, 0.8333, 0.2362], ["N", 0.5, 0.3333, 0.2362], ["N", 0.6667, 0.6667, 0.2362], ["N", 0.8333, 1.0, 0.2362], ["N", 0.6667, 0.1667, 0.2362], ["N", 0.8333, 0.5, 0.2362], ["N", 0.0, 0.8333, 0.2362], ["N", 1.0, 0.3333, 0.2362], ["H", 0.3333, 1.0, 0.258], ["H", 0.1667, 0.1667, 0.258], ["H", 0.3333, 0.5, 0.258], ["H", 0.5, 0.8333, 0.258], ["H", 0.6667, 0.6667, 0.258], ["H", 0.6667, 0.1667, 0.258], ["H", 0.8333, 0.5, 0.258], ["H", 0.0, 0.8333, 0.258], ["H", 1.0, 0.3333, 0.258], ["O", 0.4379, 0.8574, 0.7956], ["Al", 0.894, 0.2005, 0.7015], ["Al", 0.9697, 0.7052, 0.6591], ["O", 0.8307, 0.3001, 0.6865], ["O", 0.8185, 0.7728, 0.8324], ["Al", 0.886, 0.9555, 0.8278], ["Al", 0.0155, 0.0557, 0.8848], ["Al", 0.1653, 0.1509, 0.9443], ["O", 0.8101, 0.2408, 0.8573], ["O", 0.5335, 0.5183, 0.6422], ["O", 0.0727, 0.0815, 0.8431], ["O", 0.8722, 0.523, 0.8262], ["O", 0.6137, 0.5025, 0.8098], ["Mg", 0.6703, 0.181, 0.6638], ["O", 0.5811, 0.435, 0.9077], ["Al", 0.6479, 0.3439, 0.889], ["O", 0.3381, 0.5671, 0.7845], ["Al", 0.2238, 0.2194, 0.8282], ["Al", 0.5727, 0.9642, 0.82], ["O", 0.5756, 0.5675, 0.859], ["O", 0.8292, 0.6663, 0.7775], ["O", 0.5207, 0.2206, 0.6966], ["Al", 0.8347, 0.0054, 0.6522], ["O", 0.1859, 0.8061, 0.9635], ["Al", 0.6246, 0.5995, 0.8935], ["Al", 0.0444, 0.1362, 0.7726], ["O", 0.086, 0.4901, 0.86], ["O", 0.8506, 0.0289, 0.689], ["O", 0.564, 0.5497, 0.7366], ["Al", 0.76, 0.9841, 0.9369], ["O", 0.9888, 0.443, 0.7338], ["O", 0.0482, 0.9837, 0.9589], ["Al", 0.4172, 0.8621, 0.7577], ["O", 0.3281, 0.1903, 0.9586], ["O", 0.0872, 0.122, 0.7381], ["Al", 0.8893, 0.2986, 0.7575], ["O", 0.4936, 0.5138, 0.9596], ["O", 0.0495, 0.6742, 0.6913], ["O", 0.0424, 0.8515, 0.7354], ["Mg", 0.6896, 0.6743, 0.9462], ["O", 0.759, 0.2957, 0.779], ["Al", 0.0505, 0.602, 0.8377], ["Al", 0.4741, 0.0531, 0.7095], ["Al", 0.1412, 0.4574, 0.7178], ["Mg", 0.7552, 0.3185, 0.8235], ["O", 0.6937, 0.8398, 0.9611], ["O", 0.5805, 0.9968, 0.6923], ["O", 0.2545, 0.7731, 0.7424], ["O", 0.8233, 0.6637, 0.6356], ["O", 0.5706, 0.1816, 0.9053], ["O", 0.7105, 0.9309, 0.8173], ["Al", 0.5353, 0.3752, 0.7185], ["O", 0.3516, 0.6737, 0.6428], ["O", 0.6272, 0.2973, 0.6393], ["O", 0.2978, 0.9409, 0.6945], ["O", 0.8863, 0.9673, 0.9182], ["O", 0.4884, 0.9906, 0.9612], ["Mg", 0.6133, 0.7286, 0.8351], ["O", 0.3589, 0.6898, 0.9587], ["Al", 0.7045, 0.6687, 0.7117], ["O", 0.5439, 0.3131, 0.754], ["Al", 0.1987, 0.2451, 0.7122], ["O", 0.3811, 0.2215, 0.8222], ["O", 0.078, 0.2987, 0.6983], ["Al", 0.5779, 0.1928, 0.7716], ["O", 0.6474, 0.317, 0.9612], ["O", 0.0349, 0.7287, 0.9182], ["O", 0.3157, 0.3807, 0.8461], ["O", 0.14, 0.8471, 0.6421], ["Al", 0.3301, 0.6837, 0.8094], ["O", 0.2448, 0.4124, 0.7401], ["O", 0.5603, 0.1239, 0.8102], ["O", 0.1643, 0.6538, 0.8103], ["O", 0.4474, 0.9759, 0.6417], ["O", 0.5899, 0.3149, 0.8529], ["Mg", 0.6935, 0.9415, 0.7236], ["Al", 0.0175, 0.6634, 0.952], ["Al", 0.7478, 0.0731, 0.8737], ["Mg", 0.6382, 0.5051, 0.7694], ["O", 0.8049, 0.6999, 0.9035], ["O", 0.2707, 0.4937, 0.912], ["Al", 0.9215, 0.6471, 0.8892], ["Mg", 0.4943, 0.3224, 0.6616], ["O", 0.2157, 0.3325, 0.6411], ["Mg", 0.3816, 0.5212, 0.6701], ["O", 0.3112, 0.1408, 0.6412], ["O", 0.948, 0.9688, 0.7876], ["O", 0.8693, 0.6894, 0.9613], ["O", 0.3815, 0.3559, 0.697], ["O", 0.8346, 0.461, 0.8886], ["Al", 0.9664, 0.8633, 0.9253], ["O", 0.6687, 0.02, 0.909], ["O", 0.0048, 0.5097, 0.9619], ["O", 0.3668, 0.0205, 0.8651], ["O", 0.0848, 0.9527, 0.8969], ["O", 0.0484, 0.7198, 0.8626], ["O", 0.492, 0.0459, 0.748], ["O", 0.9972, 0.0397, 0.637], ["Al", 0.4596, 0.1429, 0.8394], ["O", 0.9595, 0.3007, 0.9082], ["O", 0.5885, 0.6855, 0.6856], ["O", 0.1428, 0.2939, 0.9587], ["Al", 0.9119, 0.8293, 0.7608], ["Mg", 0.9763, 0.9525, 0.7076], ["O", 0.5571, 0.6765, 0.9153], ["Al", 0.4894, 0.007, 0.89], ["O", 0.796, 0.8281, 0.7333], ["Al", 0.2065, 0.399, 0.7775], ["O", 0.7963, 0.1266, 0.96], ["O", 0.1485, 0.1018, 0.687], ["Al", 0.9352, 0.3768, 0.8789], ["O", 0.0171, 0.288, 0.7778], ["Al", 0.3007, 0.9816, 0.6571], ["Al", 0.1547, 0.8045, 0.719], ["O", 0.6939, 0.8386, 0.6395], ["Al", 0.3467, 0.8415, 0.9463], ["O", 0.2647, 0.5783, 0.6949], ["Al", 0.6958, 0.6851, 0.6561], ["O", 0.5776, 0.9919, 0.8579], ["Mg", 0.2889, 0.5251, 0.8661], ["O", 0.856, 0.763, 0.6815], ["O", 0.7082, 0.5037, 0.7038], ["O", 0.8205, 0.146, 0.7363], ["Al", 0.4079, 0.5896, 0.9362], ["O", 0.3514, 0.8702, 0.9097], ["Mg", 0.6524, 0.1615, 0.9419], ["Mg", 0.1742, 0.6248, 0.6649], ["O", 0.4178, 0.6881, 0.8406], ["Mg", 0.4271, 0.6078, 0.7434], ["Mg", 0.5085, 0.8397, 0.6642], ["Al", 0.4929, 0.4094, 0.8381], ["O", 0.7809, 0.1174, 0.6382], ["Mg", 0.8738, 0.4759, 0.7035], ["Al", 0.7999, 0.6258, 0.8146], ["O", 0.1386, 0.1996, 0.9091], ["O", 0.2011, 0.2484, 0.792], ["Mg", 0.1984, 0.875, 0.8849], ["O", 0.8556, 0.0075, 0.865], ["Mg", 0.5033, 0.34, 0.9435], ["Al", 0.1628, 0.1621, 0.6528], ["O", 0.007, 0.5676, 0.6411], ["O", 0.5236, 0.8076, 0.7425], ["Al", 0.117, 0.3406, 0.9226]]}, "definitions": "The barrier for holes is the channel's valence edge less the insulator's, and that for electrons is the insulator's conduction edge less the channel's. By our own rule, the glass's valence edge passes over one filled level for every 20 anions, which in oxides usually puts it 0.2 to 0.7 eV under the highest, and with nitrogen can put it further. Its conduction edge passes over up to as many empty levels that are spread over fewer than ten atoms.", "run_times": ["r²SCAN and HSE06 on the channel's crystal (4 atoms): 11 s on 16 vCPUs (Intel Xeon).", "melt, quench and vibrations of the glass with PET-MAD, 6 runs (127 atoms): 1,155 to 2,069 s each on 4 vCPUs (AMD EPYC, Intel Xeon).", "r²SCAN relaxation of the glass in the DFT code, 6 runs (127 atoms): 81 to 301 s each on 16 vCPUs (AMD EPYC, Intel Xeon).", "levels of the glass in the DFT code, once with HSE06 and twice with dielectric-dependent PBE0, 6 runs (127 atoms): 262 to 543 s each on 16 vCPUs (Intel Xeon).", "melt and quench of the insulator on the channel with PET-MAD, 10 runs (311 atoms): 880 to 2,045 s each on 16 vCPUs (AMD EPYC, Intel Xeon).", "r²SCAN relaxation of the stack in the DFT code, 10 runs (401 atoms): 300 to 602 s each on 16 vCPUs (AMD EPYC, Intel Xeon)."]}